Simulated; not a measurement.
{"formula": "Rb2AgInCl6", "space_group": "R-3", "property": "band gap", "method": {"name": "HSE06, without phonons or spin–orbit coupling, but for the values that name the coupling", "program": "dft", "known_error": "In our tests on 80 compounds of Cu or Ag, HSE06 missed the measured gap by 0.35 eV on average, and was usually too narrow."}, "values": {"band_gap_eV": 2.61, "gap_type": "direct", "valence_top_at": "Γ", "conduction_bottom_at": "Γ", "least_direct_gap_eV": 2.61, "band_gap_with_spin_orbit_eV": 2.58}, "structure": {"cell": {"a": 7.354, "c": 17.498}, "sites": [["Rb", "6c", 0, 0, 0.2488], ["Ag", "3a", 0, 0, 0], ["In", "3b", 0, 0, 0.5], ["Cl", "18f", 0.0127, 0.4589, 0.2489]], "relaxed_in": "r²SCAN+rVV10", "starting_structure": "a calculated one from the Open Quantum Materials Database"}, "ground_state": {"method": "r²SCAN+rVV10", "program": "dft", "energy_above_hull_meV_per_atom": 0, "band_gap_eV": 1.78, "magnetic_order": "none"}, "notes_on_the_results": {"notes": ["The gap with spin–orbit coupling is HSE06's, less the 0.03 eV that the coupling takes from the gap in r²SCAN on this structure."]}, "run_times": {"this_property": ["HSE06 single point with band energies (10 atoms, 50 k-points, bands at 2 k-points): 20 s on 16 vCPUs (Intel Xeon).", "r²SCAN single point, 2 runs (10 atoms): 11 s (50 k-points) and 16 s (5×5×5 k-mesh) on 4 vCPUs (Intel Xeon).", "r²SCAN single point with band energies, 2 runs (10 atoms, 50 k-points): 9 s (bands at 3 k-points) and 22 s (bands at 40 k-points) on 4 vCPUs (Intel Xeon).", "r²SCAN+SOC single point with band energies (10 atoms, 50 k-points, with a search for the band edges over many further k-points): 9 s on 16 vCPUs (Intel Xeon).", "Together these used 12 vCPU-minutes.", "Of these, the runs added for a study of the band edges with spin–orbit coupling (methods run: r²SCAN, r²SCAN+SOC) used 6.3 vCPU-minutes.", "A calculation may also rest on runs that weren't added for it."]}}